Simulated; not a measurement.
{"material": "amorphous Be₀.₆Sr₀.₄O₁ on monolayer MoTe₂", "family": "amorphous insulators on monolayer channels", "design": {"channel": "MoTe2", "host": "Be", "guest": "Sr", "share": 0.4, "nitrogen": 0}, "what": "one cell of amorphous Be₀.₆Sr₀.₄O₁", "formula": "Be38Sr25O63", "method": "Quenched from the melt with the learned potential PET-MAD, which also gave the vibrations, and relaxed with its cell in r²SCAN (our DFT code). The gap with vibrations is from one snapshot, so its difference from the gap at rest is noisy. A gap is at Γ. It passes over one filled level for every 20 anions, and up to as many empty ones that are spread over fewer than ten atoms. The optical permittivity is from r²SCAN in VASP.", "check_against_measurements": {"summary": "This method failed its check, against 20 barriers for holes by photoemission on MoS₂ and WS₂ of one or more layers. A change of insulator was 1.31 eV off (root mean square), where 0.5 was allowed and predicting no change gives 1.28. The values were 1.0 eV off, and the worst, one each of TiO₂ and ZnO, 2.5 eV. Three changes of channel on silica were 0.95 eV off, against 0.57. Six conduction edges by internal photoemission were from 0.4 eV too low to 1.4 eV too high. These figures are from before hydrogen was tethered to the anions in the melt. The channel's gap, which the barrier for electrons subtracts, is unchecked, as are the density, the permittivity and the bonds.", "properties": {}}, "caveats": ["By our own rule, a cell is partly crystallised if its cations' strongest Bragg peak is over half a perfect crystal's. Glassy ones have 0.15 to 0.4 of it, and some lie between.", "The hybrid's gaps of these glasses can miss those of real films by about 2 eV either way. Silica's is 9.9 eV against a measured 8.9 (Afanas'ev and Stesmans, 2000)."], "quench_ps": 14.4, "partly_crystallised": false, "density_g_cm3": 3.637, "optical_permittivity_zz": 2.886, "gap_ev": {"r2scan": 3.653, "hse06": 4.707, "dielectric_dependent_pbe0": 6.301, "dielectric_dependent_pbe0_with_vibrations": 6.183}, "cations": {"Be": {"anions_around": 3.395, "median_bond_angstrom": 1.579}, "Sr": {"anions_around": 6.8, "median_bond_angstrom": 2.573}}, "largest_force_left_ev_angstrom": 0.053, "structure_from_learned_potential": {"lattice_angstrom": [[11.752, 0.0, 0.0], [0.0, 11.752, 0.0], [0.0, 0.0, 11.752]], "sites_fractional": [["Sr", 0.3842, 0.0104, 0.447], ["O", 0.3732, 0.7732, 0.7599], ["Sr", 0.6777, 0.3762, 0.0457], ["O", 0.4608, 0.8264, 0.9732], ["Be", 0.3265, 0.8608, 0.2411], ["Sr", 0.1416, 0.2701, 0.4007], ["Sr", 0.4302, 0.7256, 0.4188], ["Be", 0.2609, 0.5969, 0.289], ["Be", 0.5262, 0.0052, 0.2569], ["O", 0.3962, 0.3414, 0.6603], ["O", 0.8982, 0.0639, 0.9282], ["O", 0.6797, 0.4344, 0.2598], ["Be", 0.8005, 0.3131, 0.5684], ["Be", 0.3128, 0.376, 0.1747], ["O", 0.8418, 0.5331, 0.084], ["Be", 0.4787, 0.0489, 0.718], ["O", 0.2984, 0.2845, 0.2726], ["Sr", 0.6552, 0.1958, 0.2946], ["O", 0.2993, 0.3309, 0.0424], ["Be", 0.1052, 0.4907, 0.198], ["O", 0.7818, 0.86, 0.906], ["O", 0.516, 0.5647, 0.3152], ["O", 0.5749, 0.0356, 0.1226], ["Be", 0.0613, 0.2796, 0.0891], ["O", 0.0874, 0.6257, 0.5538], ["O", 0.241, 0.9344, 0.3242], ["Be", 0.3987, 0.7347, 0.8947], ["O", 0.0498, 0.2142, 0.2037], ["O", 0.3835, 0.056, 0.0015], ["O", 0.7928, 0.3388, 0.4376], ["O", 0.7076, 0.5513, 0.4397], ["Be", 0.9561, 0.9862, 0.4989], ["Be", 0.1769, 0.546, 0.5092], ["O", 0.2417, 0.498, 0.2006], ["Sr", 0.1687, 0.755, 0.0754], ["O", 0.7197, 0.6683, 0.2356], ["Be", 0.7321, 0.5933, 0.1263], ["Be", 0.3873, 0.9258, 0.0261], ["O", 0.5931, 0.0713, 0.7764], ["O", 0.0296, 0.4835, 0.3247], ["O", 0.046, 0.4175, 0.0938], ["O", 0.0222, 0.8943, 0.5757], ["Be", 0.991, 0.6038, 0.2809], ["O", 0.3776, 0.1308, 0.7237], ["Sr", 0.6247, 0.8355, 0.1309], ["Sr", 0.925, 0.0501, 0.1578], ["O", 0.5078, 0.3263, 0.3581], ["Sr", 0.2598, 0.184, 0.8937], ["Be", 0.7578, 0.9445, 0.3502], ["O", 0.317, 0.6388, 0.9518], ["Be", 0.2909, 0.4194, 0.6988], ["O", 0.4642, 0.8813, 0.2754], ["Be", 0.8244, 0.749, 0.2787], ["O", 0.8327, 0.1902, 0.6032], ["Be", 0.5743, 0.5452, 0.9089], ["Be", 0.815, 0.818, 0.772], ["Sr", 0.9363, 0.2328, 0.7951], ["Sr", 0.7012, 0.1123, 0.9667], ["O", 0.2601, 0.5875, 0.4178], ["O", 0.2854, 0.1793, 0.5254], ["O", 0.5184, 0.2369, 0.0101], ["O", 0.2952, 0.7164, 0.2496], ["O", 0.1068, 0.047, 0.8298], ["Be", 0.4342, 0.3515, 0.0346], ["Be", 0.4166, 0.2431, 0.3065], ["O", 0.046, 0.6165, 0.1643], ["O", 0.0093, 0.6201, 0.9425], ["Be", 0.1311, 0.354, 0.6453], ["Sr", 0.6501, 0.5813, 0.6378], ["O", 0.7832, 0.2099, 0.1355], ["O", 0.4688, 0.4522, 0.9353], ["O", 0.5012, 0.6358, 0.8363], ["Sr", 0.9151, 0.541, 0.5036], ["Sr", 0.8044, 0.6347, 0.8967], ["Sr", 0.5805, 0.8522, 0.8088], ["Be", 0.7171, 0.4317, 0.3898], ["Be", 0.3929, 0.5505, 0.874], ["Be", 0.957, 0.8653, 0.6814], ["O", 0.0849, 0.9912, 0.0326], ["O", 0.0269, 0.2937, 0.6011], ["O", 0.02, 0.1013, 0.491], ["O", 0.841, 0.9654, 0.4477], ["Sr", 0.1698, 0.0373, 0.6307], ["O", 0.7881, 0.4087, 0.6597], ["O", 0.4782, 0.9405, 0.6393], ["Be", 0.0203, 0.7324, 0.8732], ["Be", 0.9558, 0.1923, 0.5558], ["O", 0.3217, 0.5389, 0.7567], ["Be", 0.6513, 0.5793, 0.3188], ["Be", 0.0353, 0.0892, 0.948], ["O", 0.803, 0.8757, 0.2441], ["O", 0.748, 0.2873, 0.8572], ["Sr", 0.4044, 0.4473, 0.4828], ["Sr", 0.1268, 0.7905, 0.4217], ["O", 0.4498, 0.1181, 0.2836], ["O", 0.0615, 0.2201, 0.9727], ["O", 0.7257, 0.7441, 0.717], ["O", 0.86, 0.9436, 0.7292], ["O", 0.462, 0.4078, 0.1567], ["O", 0.4617, 0.627, 0.5945], ["O", 0.3023, 0.8933, 0.1147], ["O", 0.9264, 0.6952, 0.3423], ["Be", 0.9751, 0.5538, 0.0647], ["Be", 0.4855, 0.1142, 0.057], ["Be", 0.3501, 0.221, 0.6286], ["O", 0.6385, 0.0013, 0.3532], ["Be", 0.3777, 0.8555, 0.6558], ["O", 0.1191, 0.816, 0.8836], ["Sr", 0.1795, 0.4674, 0.9391], ["Sr", 0.713, 0.0219, 0.5972], ["O", 0.6723, 0.4899, 0.8329], ["O", 0.2067, 0.4315, 0.5688], ["O", 0.9474, 0.7564, 0.764], ["O", 0.1869, 0.3485, 0.7637], ["Be", 0.533, 0.4293, 0.2701], ["Be", 0.4177, 0.6394, 0.7162], ["O", 0.6354, 0.6002, 0.0319], ["Sr", 0.4358, 0.6099, 0.1206], ["Be", 0.859, 0.9597, 0.8642], ["Sr", 0.8903, 0.3576, 0.2312], ["Be", 0.1131, 0.9423, 0.9117], ["Be", 0.7434, 0.3928, 0.7829], ["Sr", 0.2409, 0.0827, 0.1734], ["Sr", 0.1821, 0.7141, 0.7064], ["Sr", 0.5307, 0.2776, 0.8021], ["O", 0.2792, 0.854, 0.5719]]}, "structure_after_r2scan": {"lattice_angstrom": [[12.122, -0.056, -0.233], [-0.056, 11.503, -0.019], [-0.233, -0.019, 11.599]], "sites_fractional": [["Sr", 0.3766, 0.0146, 0.446], ["O", 0.3746, 0.7774, 0.761], ["Sr", 0.6816, 0.3763, 0.0444], ["O", 0.4646, 0.8259, 0.98], ["Be", 0.328, 0.859, 0.2347], ["Sr", 0.1408, 0.2721, 0.3985], ["Sr", 0.4294, 0.7293, 0.4202], ["Be", 0.2605, 0.598, 0.2831], ["Be", 0.526, 0.0046, 0.2602], ["O", 0.3924, 0.3402, 0.6595], ["O", 0.9013, 0.0686, 0.9293], ["O", 0.6787, 0.4345, 0.2586], ["Be", 0.8023, 0.3124, 0.5693], ["Be", 0.3158, 0.3764, 0.1786], ["O", 0.8431, 0.5375, 0.09], ["Be", 0.48, 0.0478, 0.7126], ["O", 0.3058, 0.2895, 0.2848], ["Sr", 0.6553, 0.1952, 0.2887], ["O", 0.3045, 0.3237, 0.0451], ["Be", 0.1036, 0.491, 0.1999], ["O", 0.7816, 0.8638, 0.9026], ["O", 0.5248, 0.572, 0.3202], ["O", 0.5763, 0.0379, 0.1258], ["Be", 0.0579, 0.281, 0.0897], ["O", 0.0936, 0.6247, 0.5541], ["O", 0.2429, 0.9306, 0.317], ["Be", 0.4011, 0.7362, 0.896], ["O", 0.0504, 0.2144, 0.2044], ["O", 0.3882, 0.0592, 0.9994], ["O", 0.8001, 0.3399, 0.4365], ["O", 0.7178, 0.554, 0.4416], ["Be", 0.952, 0.9816, 0.5033], ["Be", 0.1765, 0.5449, 0.5028], ["O", 0.2364, 0.4952, 0.1955], ["Sr", 0.1706, 0.7526, 0.0691], ["O", 0.7231, 0.6715, 0.2409], ["Be", 0.7349, 0.5938, 0.132], ["Be", 0.3908, 0.927, 0.0263], ["O", 0.5922, 0.0717, 0.7741], ["O", 0.0363, 0.482, 0.3272], ["O", 0.04, 0.4192, 0.0935], ["O", 0.0197, 0.888, 0.5785], ["Be", 0.9947, 0.6042, 0.2837], ["O", 0.379, 0.126, 0.7245], ["Sr", 0.6257, 0.8372, 0.14], ["Sr", 0.9285, 0.0463, 0.1572], ["O", 0.5168, 0.3286, 0.3663], ["Sr", 0.2596, 0.1807, 0.8896], ["Be", 0.7608, 0.9442, 0.3495], ["O", 0.3168, 0.6393, 0.9499], ["Be", 0.29, 0.4181, 0.695], ["O", 0.4622, 0.8817, 0.2739], ["Be", 0.829, 0.7503, 0.2823], ["O", 0.8353, 0.1872, 0.6021], ["Be", 0.5718, 0.5458, 0.9101], ["Be", 0.8082, 0.8204, 0.7655], ["Sr", 0.9294, 0.2393, 0.7951], ["Sr", 0.7039, 0.1063, 0.9662], ["O", 0.2576, 0.592, 0.4142], ["O", 0.2765, 0.1757, 0.5266], ["O", 0.5237, 0.2413, 0.0171], ["O", 0.3031, 0.7142, 0.2409], ["O", 0.1026, 0.0475, 0.8284], ["Be", 0.4365, 0.3513, 0.0407], ["Be", 0.4244, 0.247, 0.3094], ["O", 0.0483, 0.621, 0.1677], ["O", 0.0028, 0.6138, 0.9409], ["Be", 0.1292, 0.356, 0.6422], ["Sr", 0.6486, 0.5821, 0.6309], ["O", 0.787, 0.2067, 0.137], ["O", 0.4676, 0.4528, 0.94], ["O", 0.4978, 0.6377, 0.8404], ["Sr", 0.9199, 0.542, 0.5117], ["Sr", 0.7988, 0.6379, 0.9016], ["Sr", 0.5772, 0.8513, 0.8102], ["Be", 0.723, 0.4328, 0.3892], ["Be", 0.3911, 0.5492, 0.875], ["Be", 0.9528, 0.858, 0.6812], ["O", 0.084, 0.9872, 0.0314], ["O", 0.0214, 0.3013, 0.5987], ["O", 0.0144, 0.0996, 0.49], ["O", 0.8381, 0.958, 0.454], ["Sr", 0.1631, 0.0354, 0.631], ["O", 0.7869, 0.4079, 0.6639], ["O", 0.4768, 0.9377, 0.6324], ["Be", 0.0113, 0.723, 0.864], ["Be", 0.9529, 0.1941, 0.5528], ["O", 0.324, 0.5391, 0.753], ["Be", 0.6556, 0.5865, 0.3241], ["Be", 0.0372, 0.0912, 0.9469], ["O", 0.8088, 0.8792, 0.2426], ["O", 0.7454, 0.2859, 0.8603], ["Sr", 0.3966, 0.4431, 0.4779], ["Sr", 0.1278, 0.7917, 0.4218], ["O", 0.4542, 0.1196, 0.2857], ["O", 0.0679, 0.2243, 0.9713], ["O", 0.7131, 0.7583, 0.7043], ["O", 0.8647, 0.9439, 0.7278], ["O", 0.4563, 0.411, 0.1659], ["O", 0.4624, 0.6249, 0.5952], ["O", 0.3017, 0.8948, 0.1063], ["O", 0.9289, 0.6934, 0.3453], ["Be", 0.9743, 0.5531, 0.0661], ["Be", 0.4897, 0.1162, 0.0581], ["Be", 0.3459, 0.2173, 0.6299], ["O", 0.6428, 0.9955, 0.3514], ["Be", 0.3747, 0.8584, 0.6545], ["O", 0.1069, 0.8112, 0.8741], ["Sr", 0.1796, 0.4605, 0.9463], ["Sr", 0.7094, 0.0133, 0.5928], ["O", 0.6637, 0.4891, 0.8309], ["O", 0.2063, 0.4276, 0.563], ["O", 0.9305, 0.7447, 0.7587], ["O", 0.1899, 0.3488, 0.7615], ["Be", 0.5372, 0.4331, 0.2759], ["Be", 0.4193, 0.6376, 0.716], ["O", 0.6387, 0.6006, 0.0341], ["Sr", 0.4414, 0.6158, 0.1206], ["Be", 0.8613, 0.9623, 0.8626], ["Sr", 0.8923, 0.356, 0.2352], ["Be", 0.1058, 0.9393, 0.9081], ["Be", 0.7372, 0.3921, 0.7838], ["Sr", 0.243, 0.0861, 0.1678], ["Sr", 0.1898, 0.711, 0.7113], ["Sr", 0.5271, 0.2785, 0.8053], ["O", 0.2739, 0.8579, 0.5725]]}, "run_times": ["r²SCAN and HSE06 on the channel in our DFT code, 2 runs (3 to 12 atoms): 17 to 235 s each on 16 vCPUs (AMD EPYC, Intel Xeon).", "melt, quench and vibrations of the glass with PET-MAD, 6 runs (126 atoms): 2,627 to 2,854 s each on 4 vCPUs (AMD EPYC).", "r²SCAN relaxation of the glass in our DFT code, 6 runs (126 atoms): 88 to 241 s each on 16 vCPUs (AMD EPYC).", "levels of the glass in our DFT code, once with HSE06 and twice with dielectric-dependent PBE0, 6 runs (126 atoms): 231 to 379 s each on 16 vCPUs (AMD EPYC).", "melt and quench of the film with PET-MAD, 16 runs (182 atoms): 2,975 to 3,681 s each on 4 vCPUs (AMD EPYC).", "relaxation of the sheet on the film with PET-MAD and D3, 16 runs (218 atoms): 754 to 1,053 s each on 4 vCPUs (AMD EPYC).", "r²SCAN+rVV10 relaxation of the stack in our DFT code, 16 runs (218 atoms): 121 to 629 s each on 16 vCPUs (AMD EPYC, Intel Xeon)."]}